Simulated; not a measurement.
{"material": "amorphous SiO₂/largely crystalline HfO₂ with an oxide layer of 50% Al and 50% W", "family": "dipole layers between amorphous silica and largely crystalline hafnia", "design": {"dopant": "Al", "codopant": "W", "share": 50}, "added_cations_1e14_per_cm2": {"Al": 3.63, "W": 3.63}, "method": "Learned potentials made this structure. NEP89 quenched the two films, and PET-MAD relaxed them, and then, with every mass set to 25 u, melted the middle of the stack at 5000 K, held it at 3200 K for 4.5 ps, cooled it to 1400 K in 9 ps and then to 100 K, and relaxed it. r²SCAN at 500 eV (PAW, Γ point, dipole correction) then relaxed it for up to 12 steps, towards 0.12 eV/Å. Atoms tagged 0 stayed where the potentials put them, and those tagged 2 moved as one body. The undoped stacks' and crystalline oxides' values were calculated beforehand in the DFT code, with the same PAW files. A threshold shift is the vacuum step of a blank, which is the same stack with a layer of HfO₂, less this stack's.", "check_against_measurements": "This method missed its check: for six elements, differences between mean shifts were 0.32 V off, where 0.25 was allowed and predicting no change gives 0.44. That supports a large change's direction, and not its size. The other quantities are unchecked. Measured with Al alone, in other stacks: +40 mV for each 10¹⁴/cm² (Suarez-Segovia et al., IEEE Electron Device Letters), and +0.12 V for 0.56 nm of its oxide (Zheng et al., IEEE Transactions on Electron Devices, 2022). No measured shift was compared for W.", "limits": "There is no silicon channel, gate metal or fixed charge, and the layer was put at the interface by hand. The potentials have no explicit long-range electrostatics. PET-MAD's energies favour large dipoles more than r²SCAN's do, so it probably exaggerates differences between layers. The slab's free faces can set its gap. The melt's height is fixed by an assumed volume for each oxide, which the added thickness mostly repeats.", "note": "This is one small glass. Its step scatters from glass to glass by 0.6 to 1.2 V, depending on the layer, so only the mean of many is a prediction. A state's shares are as the DFT code divides it among the atoms, and another division would give other shares.", "zero_of_the_shifts": "The blank only adds HfO₂ to HfO₂, which should shift nothing, yet its vacuum step lies 0.26 ± 0.05 V from that of the stack with no layer, for an unknown cause. So the zero of these shifts is unsure by about that much, and those from the blank were mostly more negative than the measured ones.", "threshold_shift_of_all_cells_V": {"mean": 0.095, "standard_error": 0.073, "cells": 124, "mean_from_the_stack_with_no_layer": 0.362}, "r2SCAN": {"vacuum_step_hafnia_less_silica_eV": -0.991, "slab_gap_eV": 2.485, "highest_filled_state_shares": {"O": 0.95, "Si": 0.0, "Hf": 0.05, "Al": 0.0, "W": 0.0}, "lowest_empty_state_shares": {"O": 0.39, "Si": 0.0, "Hf": 0.03, "Al": 0.01, "W": 0.57}, "threshold_shift_V": -0.285, "largest_force_left_eV_per_angstrom": 0.103, "dopants": {"Al": {"effective_coordination_number": 4.41, "oxygen_bond_angstrom": 1.809, "share_of_its_oxygens_on_Si": 0.31, "share_of_its_oxygens_on_Hf": 0.31}, "W": {"effective_coordination_number": 4.2, "oxygen_bond_angstrom": 1.81, "share_of_its_oxygens_on_Si": 0.06, "share_of_its_oxygens_on_Hf": 0.44}}, "Si_O_Si_bridges": 46, "oxygens_on_one_Si": 5, "O_O_bonds": 0}, "structure_from_the_learned_potentials": {"cell_angstrom": [10.5, 10.5, 30.0], "elements": "O O O O O O Si O Si Si Si O O O O O Si Si Si O O O O O O Si Si Si O O O Si O O O O Si O O O O Si O O O O Si Si O O Si Si O O Si O O O O O Si Si Si Si O O O Si O O O Si O O Hf O O Hf Hf Hf O O O Hf O O O O Hf O O O Hf O O Hf O O O O Hf O Hf O O Hf O O O O O O Hf Hf Hf O Hf Hf O O O Hf Hf O Hf O O O Hf O Hf O O O O O O O O Hf Hf O O Hf O O Al W O O O O O O W O O Al Al O W O W O O Al O O O O", "tags": "01000110010010111010110110011101111010000110111101110000110000011010101022221112112112212212212122211122122221112211111112221112121121212122221111111111111111111111111111", "positions_angstrom": [[2.609, 7.785, 8.46], [6.176, 5.566, 12.083], [5.663, 5.964, 8.676], [4.306, 8.141, 6.511], [8.296, 1.01, 6.348], [7.4, 7.91, 12.304], [8.732, 1.192, 11.579], [8.242, 5.737, 7.671], [5.286, 4.387, 8.61], [9.738, 4.16, 12.196], [10.488, 8.053, 6.625], [6.395, 3.799, 7.601], [3.67, 4.542, 12.558], [2.153, 3.563, 5.891], [5.526, 3.691, 10.022], [1.453, 9.989, 9.248], [2.139, 4.885, 12.022], [8.825, 5.439, 6.185], [1.312, 8.37, 9.223], [3.838, 4.085, 7.948], [5.098, 1.149, 10.466], [1.907, 6.391, 12.55], [0.274, 1.742, 6.181], [7.57, 1.981, 10.75], [5.543, 9.828, 12.638], [6.728, 1.001, 6.678], [0.624, 3.317, 6.425], [4.437, 9.139, 13.614], [7.618, 6.797, 10.021], [9.948, 0.449, 10.838], [6.477, 1.127, 8.306], [5.823, 0.142, 9.43], [0.84, 4.134, 12.68], [6.822, 9.693, 10.316], [5.75, 2.925, 12.403], [6.797, 8.0, 7.695], [0.825, 3.6, 9.633], [1.538, 8.068, 6.107], [9.853, 0.628, 8.376], [2.889, 5.972, 6.436], [6.051, 10.086, 6.254], [1.767, 7.984, 12.35], [1.272, 2.033, 9.763], [4.785, 4.361, 5.531], [3.745, 10.064, 14.752], [1.977, 4.543, 10.395], [5.998, 2.43, 10.9], [0.424, 0.677, 9.567], [9.567, 6.902, 5.887], [9.973, 3.831, 10.523], [6.943, 9.445, 11.917], [7.513, 6.394, 11.587], [9.976, 4.324, 5.856], [4.895, 9.647, 8.576], [7.15, 6.618, 8.488], [6.222, 2.207, 5.694], [0.739, 8.774, 13.308], [1.267, 8.023, 10.79], [7.487, 4.775, 5.422], [0.604, 3.731, 7.98], [3.409, 4.463, 6.414], [5.507, 8.925, 7.257], [6.265, 3.812, 5.98], [5.278, 4.417, 12.882], [3.295, 8.537, 12.636], [0.049, 7.833, 8.277], [7.974, 2.475, 15.271], [2.859, 7.511, 6.876], [8.856, 5.565, 11.905], [9.984, 9.557, 6.276], [8.046, 0.015, 12.474], [9.77, 0.587, 6.769], [8.767, 3.52, 22.564], [1.774, 8.771, 22.571], [7.017, 10.185, 23.049], [3.517, 1.125, 24.578], [0.118, 7.647, 19.902], [2.806, 9.672, 16.427], [1.664, 4.09, 19.974], [5.269, 2.272, 24.152], [8.427, 4.571, 16.488], [9.152, 9.502, 18.747], [3.522, 8.816, 24.529], [5.913, 10.342, 19.294], [5.224, 5.374, 19.236], [1.77, 6.049, 22.761], [7.02, 6.376, 24.573], [7.389, 7.153, 20.558], [7.018, 4.934, 23.048], [1.769, 3.521, 22.567], [6.968, 4.557, 21.038], [5.272, 3.518, 22.565], [3.518, 10.184, 23.052], [3.449, 4.272, 20.79], [8.768, 8.769, 22.567], [0.064, 8.357, 17.96], [0.02, 6.375, 24.576], [5.267, 0.797, 22.764], [7.019, 1.126, 24.574], [1.624, 5.021, 18.118], [8.711, 8.528, 20.553], [1.412, 9.886, 18.815], [8.768, 2.272, 24.149], [3.52, 3.567, 24.523], [7.079, 7.798, 16.734], [1.771, 7.52, 24.153], [1.769, 0.799, 22.763], [0.018, 1.127, 24.576], [3.521, 6.374, 24.574], [9.838, 3.982, 18.557], [7.651, 6.178, 14.616], [3.342, 7.259, 20.667], [0.019, 10.186, 23.052], [3.519, 4.934, 23.047], [3.021, 0.973, 19.02], [4.09, 10.257, 17.839], [5.372, 3.65, 20.175], [1.95, 8.583, 20.507], [3.01, 7.631, 15.648], [3.199, 10.219, 20.69], [7.222, 10.014, 20.801], [5.27, 7.521, 24.149], [1.769, 2.272, 24.151], [0.018, 8.817, 24.527], [5.35, 6.993, 20.341], [7.191, 3.18, 18.987], [4.873, 1.607, 19.777], [8.769, 0.796, 22.761], [10.268, 0.718, 19.448], [5.267, 8.769, 22.564], [7.735, 2.141, 17.331], [3.983, 5.321, 16.563], [5.27, 6.046, 22.759], [1.373, 2.121, 19.624], [7.016, 8.818, 24.524], [2.016, 0.989, 16.899], [7.019, 3.569, 24.525], [9.074, 1.893, 20.373], [0.016, 3.568, 24.522], [0.019, 4.936, 23.049], [8.77, 7.521, 24.152], [8.77, 6.048, 22.761], [10.491, 9.975, 21.012], [8.701, 3.762, 20.4], [1.1, 5.664, 15.743], [0.012, 4.708, 20.898], [9.504, 2.469, 14.368], [2.445, 6.319, 16.712], [9.693, 1.373, 17.547], [3.518, 2.941, 18.038], [2.114, 7.628, 17.972], [5.887, 2.798, 16.648], [8.69, 8.908, 14.78], [9.412, 2.325, 12.536], [10.138, 4.786, 16.996], [3.406, 2.719, 15.211], [6.962, 0.457, 17.79], [7.583, 4.32, 14.825], [10.351, 9.551, 14.585], [9.102, 4.167, 13.835], [7.23, 7.831, 15.044], [0.138, 3.234, 15.898], [4.267, 3.457, 16.479], [0.698, 9.197, 16.143], [5.779, 4.396, 14.445], [0.478, 1.519, 16.344], [9.872, 6.582, 17.317], [5.435, 8.471, 19.143], [10.352, 0.883, 14.778], [5.476, 8.116, 14.442]]}, "structure_after_r2SCAN": {"cell_angstrom": [10.5, 10.5, 30.0], "elements": "O O O O O O Si O Si Si Si O O O O O Si Si Si O O O O O O Si Si Si O O O Si O O O O Si O O O O Si O O O O Si Si O O Si Si O O Si O O O O O Si Si Si Si O O O Si O O O Si O O Hf O O Hf Hf Hf O O O Hf O O O O Hf O O O Hf O O Hf O O O O Hf O Hf O O Hf O O O O O O Hf Hf Hf O Hf Hf O O O Hf Hf O Hf O O O Hf O Hf O O O O O O O O Hf Hf O O Hf O O Al W O O O O O O W O O Al Al O W O W O O Al O O O O", "tags": "01000110010010111010110110011101111010000110111101110000110000011010101022221112112112212212212122211122122221112211111112221112121121212122221111111111111111111111111111", "positions_angstrom": [[2.609, 7.785, 8.46], [6.153, 5.535, 12.036], [5.663, 5.964, 8.676], [4.306, 8.141, 6.511], [8.296, 1.01, 6.348], [7.364, 7.875, 12.292], [8.71, 1.14, 11.533], [8.242, 5.737, 7.671], [5.286, 4.387, 8.61], [9.716, 4.124, 12.168], [10.488, 8.053, 6.625], [6.395, 3.799, 7.601], [3.647, 4.482, 12.509], [2.153, 3.563, 5.891], [5.52, 3.67, 10.008], [1.454, 9.968, 9.266], [2.115, 4.834, 11.995], [8.825, 5.439, 6.185], [1.306, 8.353, 9.214], [3.838, 4.085, 7.948], [5.079, 1.129, 10.459], [1.895, 6.332, 12.538], [0.274, 1.742, 6.181], [7.555, 1.94, 10.709], [5.518, 9.776, 12.641], [6.728, 1.001, 6.678], [0.624, 3.317, 6.425], [4.384, 9.047, 13.556], [7.624, 6.787, 10.013], [9.92, 0.373, 10.813], [6.477, 1.127, 8.306], [5.823, 0.135, 9.425], [0.816, 4.087, 12.65], [6.81, 9.675, 10.312], [5.758, 2.897, 12.377], [6.797, 8.0, 7.695], [0.803, 3.58, 9.623], [1.538, 8.068, 6.107], [9.853, 0.628, 8.376], [2.889, 5.972, 6.436], [6.051, 10.086, 6.254], [1.737, 7.912, 12.299], [1.244, 2.012, 9.775], [4.785, 4.361, 5.531], [3.652, 9.915, 14.706], [1.956, 4.518, 10.37], [5.99, 2.404, 10.876], [0.417, 0.649, 9.571], [9.567, 6.902, 5.887], [9.945, 3.818, 10.492], [6.917, 9.412, 11.912], [7.5, 6.364, 11.572], [9.976, 4.324, 5.856], [4.895, 9.647, 8.576], [7.15, 6.618, 8.488], [6.222, 2.207, 5.694], [0.678, 8.687, 13.223], [1.233, 7.933, 10.751], [7.487, 4.775, 5.422], [0.604, 3.731, 7.98], [3.409, 4.463, 6.414], [5.507, 8.925, 7.257], [6.265, 3.812, 5.98], [5.251, 4.387, 12.834], [3.262, 8.485, 12.535], [0.049, 7.833, 8.277], [7.837, 2.32, 15.076], [2.859, 7.511, 6.876], [8.843, 5.541, 11.89], [9.984, 9.557, 6.276], [8.022, -0.014, 12.456], [9.77, 0.587, 6.769], [8.493, 3.144, 22.361], [1.5, 8.395, 22.368], [6.744, 9.809, 22.846], [3.244, 0.749, 24.375], [-0.112, 7.343, 19.662], [2.62, 9.432, 16.306], [1.4, 3.804, 19.78], [4.995, 1.896, 23.949], [8.276, 4.335, 16.409], [8.919, 9.227, 18.545], [3.249, 8.44, 24.326], [5.712, 10.021, 19.034], [4.97, 5.08, 19.078], [1.497, 5.673, 22.558], [6.746, 6.0, 24.371], [7.161, 6.8, 20.348], [6.745, 4.559, 22.845], [1.496, 3.145, 22.364], [6.7, 4.192, 20.834], [4.998, 3.142, 22.362], [3.245, 9.808, 22.85], [3.178, 3.942, 20.605], [8.495, 8.393, 22.365], [-0.152, 8.13, 17.755], [-0.253, 6.0, 24.373], [4.994, 0.422, 22.561], [6.746, 0.75, 24.371], [1.411, 4.783, 17.916], [8.456, 8.2, 20.342], [1.186, 9.613, 18.638], [8.494, 1.897, 23.946], [3.247, 3.191, 24.32], [6.981, 7.66, 16.68], [1.498, 7.144, 23.951], [1.496, 0.423, 22.56], [-0.255, 0.751, 24.373], [3.247, 5.998, 24.371], [9.699, 3.732, 18.41], [7.61, 6.071, 14.555], [3.081, 6.936, 20.467], [-0.254, 9.81, 22.849], [3.246, 4.559, 22.845], [2.812, 0.678, 18.931], [3.885, 9.974, 17.735], [5.1, 3.332, 19.968], [1.692, 8.257, 20.316], [2.81, 7.406, 15.393], [2.939, 9.89, 20.546], [6.97, 9.657, 20.581], [4.996, 7.145, 23.947], [1.496, 1.896, 23.949], [-0.255, 8.441, 24.324], [5.106, 6.709, 20.164], [6.959, 2.905, 18.732], [4.685, 1.245, 19.638], [8.495, 0.42, 22.558], [10.03, 0.432, 19.274], [4.994, 8.394, 22.362], [7.523, 1.875, 17.097], [3.864, 5.154, 16.469], [4.996, 5.671, 22.556], [1.144, 1.83, 19.446], [6.743, 8.442, 24.321], [1.867, 0.766, 16.793], [6.746, 3.193, 24.323], [8.782, 1.579, 20.145], [-0.257, 3.192, 24.32], [-0.255, 4.56, 22.846], [8.496, 7.145, 23.95], [8.496, 5.672, 22.559], [10.225, 9.648, 20.809], [8.44, 3.453, 20.188], [0.966, 5.387, 15.538], [-0.248, 4.384, 20.724], [9.421, 2.345, 14.275], [2.289, 6.113, 16.491], [9.497, 1.12, 17.367], [3.402, 2.732, 18.006], [1.942, 7.41, 17.75], [5.643, 2.468, 16.39], [8.552, 8.815, 14.702], [9.418, 2.274, 12.456], [10.019, 4.557, 16.854], [3.108, 2.641, 15.179], [6.767, 0.174, 17.538], [7.502, 4.201, 14.738], [10.21, 9.427, 14.447], [9.04, 4.077, 13.776], [7.132, 7.702, 14.99], [0.011, 3.003, 15.763], [4.082, 3.274, 16.418], [0.529, 9.029, 15.993], [5.715, 4.355, 14.395], [0.329, 1.289, 16.226], [9.718, 6.356, 17.072], [5.204, 8.144, 18.92], [10.226, 0.726, 14.634], [5.382, 7.98, 14.374]]}, "run_times": ["melt and quench of 2 cells with the learned potential PET-MAD, 64 runs (170 atoms): 2,884 to 5,459 s each on 4 vCPUs (AMD EPYC).", "r²SCAN relaxation, 127 runs (170 atoms): 126 to 1,342 s each on 16 vCPUs (AMD EPYC, Intel Xeon).", "HSE06 single point, 4 runs (170 atoms): 478 to 1,537 s each on 16 vCPUs (AMD EPYC, Intel Xeon)."]}